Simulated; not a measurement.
{"formula": "Sr3Cu4Zn2", "space_group": "C2/m", "property": "relaxed structure and formation energy", "method": {"name": "r²SCAN", "program": "dft", "known_error": "On alloys and other crystals with few anions or none in our tests, it missed measured formation enthalpies by 0.05 eV per atom and volumes by 1.5% on average. Its competing phases and elements may have used any of our builds. Put on one zero, their energies agreed within 0.13 meV per atom in nine of ten, but about one magnetic run in fifty ended in another state."}, "notes": ["A learned potential took the relaxation's first steps, and DFT finished it. No distortion of lower symmetry was looked for, except any that an order of spins or orbitals brings, so the crystal may be unstable against one.", "The hull is built from a list of measured and predicted phases of these elements, in the same method. Most of those were relaxed by a learned potential and then loosely by DFT, which in a few left the potential's cell as it was.", "In our tests the cohesive energies of 22 transition metals missed by 0.4 eV per atom on average, and a compound carries its elements' errors in proportion.", "The states at the Fermi level are averaged over about 0.1 eV.", "A label such as Sr1 counts that element's sites, in the structure's order.", "The formation energy is relative to fcc Sr (ferromagnetic in r²SCAN, unlike the real metal; the moments lower that metal by about 8 meV per Sr atom), fcc Cu and hcp Zn."], "structure": {"cell": {"a": 11.465, "b": 4.293, "c": 8.597, "beta": 100.72}, "sites": [["Sr", "2a", 0, 0, 0], ["Sr", "4i", 0.3358, 0, 0.3294], ["Cu", "4i", 0.0575, 0, 0.3927], ["Cu", "4i", 0.2775, 0, 0.9465], ["Zn", "4i", 0.3859, 0, 0.7205]], "relaxed_in": "r²SCAN", "before_relaxation": {"source": "a calculated one from the Alexandria database", "space_group": "C2/m", "cell": {"a": 11.558, "b": 4.312, "c": 8.749, "beta": 101.95}, "sites": [["Sr", "2a", 0, 0, 0], ["Sr", "4i", 0.3371, 0, 0.3288], ["Cu", "4i", 0.0584, 0, 0.3948], ["Cu", "4i", 0.2779, 0, 0.9459], ["Zn", "4i", 0.3846, 0, 0.7205]]}}, "values": {"formation_energy_eV_per_atom": -0.102, "energy_above_hull_meV_per_atom": 45, "cohesive_energy_eV_per_atom": 2.76, "band_gap_eV": 0.0, "states_at_fermi_level_per_eV_per_atom": 0.48, "unenhanced_sommerfeld_coefficient_mJ_per_K2_per_mol_of_atoms": 1.14, "density_g_per_cm3": 5.17, "volume_Å3_per_atom": 23.1, "magnetic_order": "none", "dimensions_of_bonding": 3, "is_polar": false, "nearest_neighbours_Å": {"Cu–Cu": 2.46, "Cu–Zn": 2.49, "Sr–Cu": 3.24}, "neighbours": {"Sr1": "8 Cu (6 at 3.30 and 2 at 3.32 Å) and 4 Zn at 3.31 Å", "Sr2": "8 Cu at 3.24 to 3.34 Å and 4 Zn (2 at 3.29 and 2 at 3.30 Å)", "Cu1": "1 Cu at 2.46 Å, 2 Zn at 2.49 Å and 6 Sr at 3.28 to 3.34 Å", "Cu2": "2 Cu at 2.46 Å, 1 Zn at 2.49 Å and 6 Sr (1 at 3.24, 2 at 3.28 and 3 at 3.30 Å)", "Zn": "3 Cu at 2.49 Å and 6 Sr (2 at 3.29, 2 at 3.30 and 2 at 3.31 Å)"}, "lowest_mixture_of_other_formulas": [{"formula": "SrCu2Zn", "space_group": "R-3m", "share_of_atoms": 0.667, "formation_energy_eV_per_atom": -0.161, "structure_is_from": "OQMD"}, {"formula": "SrCu", "space_group": "P6_3/mmc", "share_of_atoms": 0.222, "formation_energy_eV_per_atom": -0.076, "structure_is_from": "the Materials Project"}, {"formula": "SrZn", "space_group": "Pnma", "share_of_atoms": 0.111, "formation_energy_eV_per_atom": -0.201, "structure_is_from": "the Materials Project"}], "energy_above_that_mixture_meV_per_atom": 45}, "notes_on_the_results": {"notes": ["Another structure of this formula, one from Alexandria in space group C2/m too but with its atoms arranged differently, lies 19 meV per atom below the crystal. That structure has a formation energy of −0.121 eV per atom and 22.3 Å³ per atom, and is listed with 9 atoms in its primitive cell. On its own mesh of k-points, that structure's gap is zero in r²SCAN.", "No lower state came from starting with parallel spins. The first, coarse run had moments, which died in the relaxation."]}, "run_times": {"relaxation_and_ground_state": ["The learned potential PET-MAD, first guess at the structure, which DFT may not use (9 atoms): 13 s on 4 vCPUs (AMD EPYC).", "r²SCAN single point, 2 runs (9 atoms): 21 s (162 k-points, light settings) and 29 s (48 k-points, spin-polarised) on 4 vCPUs (Intel Xeon).", "r²SCAN single point, 3 runs (9 atoms): from 13 s to 18 s (both of those: 162 k-points, spin-polarised, light settings) on 16 vCPUs (Intel Xeon), summing to 47 s.", "r²SCAN relaxation (9 atoms, 200 k-points, spin-polarised, 5 steps): 20 s on 16 vCPUs (Intel Xeon).", "r²SCAN single point with band energies (9 atoms, 225 k-points, bands at 324 k-points): 26 s on 16 vCPUs (Intel Xeon).", "Together these used 29 vCPU-minutes."]}}